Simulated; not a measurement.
{"material": "amorphous Ta₉₃Si₇ oxide", "family": "amorphous high-κ oxides", "design": {"base": "Ta", "second": "Si", "second_percent": 7, "third": null, "third_percent": 0, "fourth": null, "fourth_percent": 0, "nitrogen": 0}, "nominal_atomic_percent": {"O": 71.14, "Si": 2.02, "Ta": 26.84}, "method": "One cell of this glass, which learned potentials quenched from the melt and DFT then relaxed. One cell's values scatter about the glass's. Springs kept the hot anions from pairing. So fast a quench leaves more disorder than a real glass has, and the composition may really crystallise or unmix. VASP then calculated the cells in r²SCAN+rVV10 at one k-point, without spin. A cell counts as relaxed if no force is over 0.15 eV/Å. A learned potential proposes how the ions follow a strain or a field, and directions in which it slides are pinned. That can leave one cell's modulus a fifth too high. The moduli are Voigt's averages, an upper bound. Neighbours are counted within 1.32 times the cation's usual distance to its three nearest anions, and their means are over the cations. The mean bond length averages each kind of bond's median. The formation energy is from the elements' crystals and molecules, whose runs had their own cutoff and k-meshes, with no correction. The electrons' responses are plain r²SCAN's. The spectrum is of independent electrons on a finer mesh, with the empty bands raised by HSE06's shift. Tauc's line is fitted where α is 30,000 to 200,000 per cm, and no gap is given where it ends well below the cells' lowest transitions. The index is at 633 nm, from ε∞ in a finite field, with that spectrum's dispersion.", "check_against_measurements": {"summary": "Against measurements on dense films and bulk glasses of oxides and oxynitrides, this method's mean error, and its root-mean-square error in a change, were: density 1% low and 5% (45 cases); Young's modulus 18% low and 21% (29 cases); index 1% high and 3% (34 cases); dielectric constant κ 3% low and 37% (76 cases); Tauc gap 13% low and 23% (31 cases, and 1 with no value). Over amorphous materials of all sorts, they were 1% high and 2% for 50 bond lengths, and 1% high and 13% for 53 coordination numbers. No formation energy or thermal conductivity was compared.", "properties": {"density": {"bar": "met", "least_change_taken_as_resolved": "12%"}, "Young's modulus": {"bar": "missed, with an error in a change of 21% (23% among films), against a bar of 11% and 64% for predicting no change", "least_change_taken_as_resolved": "26%"}, "refractive index": {"bar": "missed, with an error in a change of 4.1% among films, against a bar of 3.5% and 19% for predicting no change", "least_change_taken_as_resolved": "7%"}, "dielectric constant κ": {"bar": "missed, with an error in a change of 37% (45% among films), against a bar of 15% and 90% for predicting no change", "least_change_taken_as_resolved": "57%"}, "Tauc gap": {"bar": "missed, with an error in a change of 23%, against a bar of 9% and 39% for predicting no change", "least_change_taken_as_resolved": "26%"}, "mean bond length": {"bar": "missed, with an error in a change of 2.7% among films, against a bar of 2% and 22% for predicting no change", "least_change_taken_as_resolved": "4%"}, "mean coordination number": {"bar": "missed, with an error in a change of 13% (15% among films), against a bar of 10% and 69% for predicting no change", "least_change_taken_as_resolved": "17%"}}}, "atoms_in_the_cell": {"O": 69, "Si": 2, "Ta": 26}, "density_g_per_cm3": 7.032, "youngs_modulus_gpa": 82.662, "mean_coordination": 5.393, "mean_bond_length_angstrom": 1.924, "formation_energy_ev_per_atom": -3.015, "static_dielectric_constant": 15.876, "refractive_index": 2.05, "tauc_gap_ev": 4.725, "bulk_modulus_gpa": 51.002, "shear_modulus_gpa": 33.606, "electronic_dielectric_constant": 4.036, "hse06_gap_between_levels_at_gamma_ev": 4.736, "failures": [], "structure_from_the_learned_potential": {"cubic_cell_side_angstrom": 11.307, "positions_angstrom": {"O": [[9.012, 4.892, 9.405], [10.299, 9.509, 7.275], [1.494, 7.669, 6.742], [3.448, 3.371, 5.903], [5.976, 6.739, 11.246], [4.219, 3.255, 3.436], [7.631, 9.835, 4.336], [1.088, 8.638, 8.99], [8.999, 0.27, 5.829], [5.49, 8.278, 9.041], [7.372, 8.454, 1.648], [7.502, 1.194, 8.775], [3.868, 8.804, 6.531], [8.949, 10.875, 0.828], [5.336, 10.761, 7.581], [8.028, 6.497, 3.301], [6.239, 7.1, 6.511], [3.512, 11.078, 1.905], [9.903, 7.966, 9.756], [9.286, 8.126, 5.142], [0.362, 1.728, 5.584], [1.386, 10.884, 6.862], [6.507, 10.858, 10.725], [11.289, 10.009, 11.039], [4.311, 9.323, 11.275], [1.095, 9.156, 1.799], [7.424, 9.399, 7.142], [10.802, 5.96, 8.18], [4.837, 2.27, 8.433], [10.746, 6.96, 0.932], [0.83, 6.175, 10.206], [3.247, 6.979, 9.239], [11.075, 1.154, 0.679], [4.54, 1.224, 11.058], [8.506, 6.095, 0.21], [6.289, 4.601, 4.657], [11.014, 4.601, 5.913], [9.236, 2.922, 4.918], [2.106, 2.258, 8.002], [7.83, 4.085, 7.318], [3.528, 5.606, 4.268], [7.378, 4.38, 1.479], [2.183, 5.103, 7.666], [1.674, 3.758, 4.075], [9.002, 10.397, 9.459], [6.542, 3.729, 10.176], [8.51, 2.169, 11.114], [0.84, 0.085, 2.813], [10.545, 2.841, 7.812], [4.961, 3.621, 1.071], [10.287, 4.21, 0.069], [6.613, 1.559, 5.885], [1.191, 8.938, 4.366], [1.765, 3.302, 0.865], [1.654, 6.562, 2.607], [8.671, 5.739, 5.812], [9.941, 9.295, 2.529], [8.827, 0.524, 3.16], [6.312, 10.913, 2.017], [3.484, 6.742, 0.746], [10.739, 3.228, 2.801], [5.487, 5.968, 2.446], [11.288, 0.29, 8.897], [6.87, 2.35, 3.275], [3.616, 8.493, 3.02], [3.023, 10.613, 4.756], [3.575, 4.069, 9.763], [10.528, 6.443, 3.781], [5.121, 4.744, 7.36]], "Si": [[3.215, 4.018, 4.445], [9.102, 6.655, 4.519]], "Ta": [[2.292, 10.203, 3.103], [10.268, 6.269, 10.348], [4.96, 10.941, 0.705], [3.457, 3.769, 7.768], [4.833, 3.066, 10.649], [0.093, 7.581, 2.491], [9.755, 4.512, 7.419], [10.845, 9.661, 9.174], [1.503, 6.766, 8.451], [4.418, 7.547, 10.622], [8.007, 10.088, 2.562], [6.088, 1.127, 7.624], [11.255, 3.273, 4.64], [8.151, 0.3, 10.487], [0.064, 2.969, 1.047], [0.617, 1.331, 7.492], [5.581, 8.758, 7.315], [3.555, 6.723, 2.663], [10.945, 10.665, 1.408], [6.64, 5.234, 6.352], [5.905, 3.856, 2.836], [8.87, 9.697, 6.078], [2.069, 9.359, 6.01], [7.187, 6.599, 1.532], [8.233, 4.025, 11.04], [8.134, 1.518, 4.592]]}}, "structure_relaxed_by_dft": {"cubic_cell_side_angstrom": 11.147, "positions_angstrom": {"O": [[8.775, 4.913, 9.209], [10.083, 9.118, 7.166], [1.315, 7.451, 6.565], [3.401, 3.117, 5.851], [5.958, 6.557, 11.052], [4.234, 2.99, 3.435], [7.484, 10.402, 4.254], [1.117, 8.588, 8.816], [9.22, 0.321, 5.838], [5.516, 8.264, 8.993], [7.296, 8.217, 1.836], [7.522, 1.154, 8.459], [3.669, 8.646, 6.642], [8.704, 10.706, 0.784], [5.142, 10.699, 7.436], [7.995, 6.094, 3.244], [6.098, 7.085, 6.381], [3.555, 11.033, 2.033], [9.771, 7.827, 9.7], [8.614, 8.189, 4.753], [0.42, 1.789, 5.509], [1.171, 10.724, 6.86], [6.319, 11.077, 10.522], [10.998, 9.915, 10.958], [4.196, 9.169, 11.122], [1.137, 9.137, 1.797], [7.242, 9.485, 6.968], [10.694, 5.855, 8.157], [4.762, 2.273, 8.335], [10.66, 6.822, 1.0], [0.949, 6.153, 10.124], [3.293, 6.85, 9.024], [11.047, 1.195, 0.669], [4.08, 1.142, 10.804], [8.468, 5.919, 0.243], [6.24, 4.419, 4.594], [10.823, 4.608, 5.8], [9.148, 2.805, 4.713], [1.922, 2.214, 8.02], [7.623, 4.004, 7.184], [3.591, 5.407, 4.272], [7.312, 4.196, 1.415], [2.082, 5.013, 7.485], [1.708, 3.667, 3.955], [8.686, 10.007, 9.292], [6.416, 3.511, 10.054], [8.607, 2.111, 10.823], [0.894, 0.182, 2.902], [10.252, 2.845, 7.689], [4.935, 3.387, 1.086], [10.282, 4.141, 11.011], [6.656, 1.502, 5.711], [1.105, 8.835, 4.318], [1.957, 3.328, 0.758], [1.67, 6.451, 2.69], [8.539, 5.818, 5.857], [9.826, 9.108, 2.494], [9.226, 0.444, 2.956], [6.228, 10.648, 1.876], [3.474, 6.638, 0.781], [10.663, 3.421, 2.634], [5.441, 5.749, 2.407], [10.762, 0.326, 8.782], [6.914, 2.108, 3.103], [3.63, 8.367, 3.086], [2.96, 10.444, 4.872], [3.489, 4.107, 9.632], [10.423, 6.575, 3.938], [4.928, 4.722, 7.221]], "Si": [[3.233, 3.815, 4.402], [8.906, 6.621, 4.47]], "Ta": [[2.338, 10.098, 3.16], [10.204, 6.132, 10.254], [4.795, 10.805, 0.63], [3.302, 3.65, 7.679], [4.625, 2.938, 10.482], [0.142, 7.561, 2.533], [9.53, 4.53, 7.292], [10.634, 9.51, 9.134], [1.49, 6.676, 8.326], [4.393, 7.381, 10.455], [7.918, 9.945, 2.446], [6.018, 1.167, 7.418], [11.081, 3.3, 4.519], [8.074, 0.315, 10.188], [0.236, 3.019, 0.946], [0.419, 1.337, 7.392], [5.455, 8.708, 7.246], [3.545, 6.586, 2.704], [10.78, 10.654, 1.555], [6.451, 5.188, 6.264], [5.893, 3.631, 2.804], [8.767, 9.628, 5.989], [1.898, 9.198, 6.041], [7.117, 6.368, 1.531], [8.112, 3.914, 10.787], [8.17, 1.265, 4.394]]}}, "run_times": ["melt and quench on the learned potential PET-MAD-S 1.6 (with VASP's single points, to correct its pressure), 6 runs (97 atoms): 3,258 to 5,723 s each on 4 vCPUs (AMD EPYC, Intel Xeon).", "r²SCAN+rVV10 relaxation in VASP, 6 runs (97 atoms): 533 to 844 s each on 16 vCPUs (AMD EPYC).", "r²SCAN response to a field in VASP, 4 runs (97 atoms): 1,074 to 2,638 s each on 16 vCPUs (AMD EPYC, Intel Xeon).", "r²SCAN+rVV10 force constants in VASP, 4 runs (97 atoms): 591 to 1,080 s each on 16 vCPUs (AMD EPYC).", "r²SCAN+rVV10 elastic constants in VASP, 6 runs (97 atoms): 896 to 3,107 s each on 16 vCPUs (AMD EPYC, Intel Xeon).", "HSE06 levels in VASP, 4 runs (97 atoms): 245 to 403 s each on 16 vCPUs (AMD EPYC).", "r²SCAN optical spectrum in VASP, 4 runs (97 atoms): 467 to 883 s each on 16 vCPUs (AMD EPYC, Intel Xeon)."]}